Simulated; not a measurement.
{"formula": "Ba6RhPtAu", "space_group": "P-31c", "property": "Bader charges", "method": {"name": "r²SCAN, with Bader's analysis of the density", "program": "our DFT code", "known_error": "In our tests on over 100 crystals, our DFT code's and VASP's mean charges of an element differed by 0.01 e in the median, and by about 0.3 e at most, in perchlorates, where our DFT code's match a calculation with all the electrons."}, "notes": ["A Bader charge is not an oxidation state: in a salt it's usually smaller, and in an alloy it also counts how the atoms share the space.", "Our own script averages the atoms' charges, and gives any maximum of the density on a bond between two like atoms of a non-metal or metalloid to those atoms.", "Electrons between the atoms, as in an electride, count as an atom's unless the density has a maximum there.", "The values leave out spin–orbit coupling."], "structure": {"cell": {"a": 7.824, "c": 15.088}, "sites": [["Ba", "12i", 0.007, 0.347, 0.1347], ["Rh", "2c", "1/3", "2/3", 0.25], ["Pt", "2d", "2/3", "1/3", 0.25], ["Au", "2b", 0, 0, 0]], "relaxed_in": "r²SCAN", "starting_structure": "a calculated one from the Alexandria database"}, "values": {"mean_charges_e": {"Ba": 0.9, "Rh": -1.9, "Pt": -1.78, "Au": -1.56}, "mean_basin_volumes_Å3": {"Ba": 42.3, "Rh": 44.1, "Pt": 44.7, "Au": 53.3}, "electrons_outside_the_atoms_per_formula_unit": 0.13}, "ground_state": {"method": "r²SCAN", "program": "our DFT code", "energy_above_hull_meV_per_atom": 10, "magnetic_order": "none"}, "notes_on_the_results": {"notes": ["The density has maxima away from the nuclei, whose 0.13 electrons per formula unit belong to no atom."]}, "run_times": {"this_property": ["Our DFT code, r²SCAN single point with Bader charges (18 atoms, 150 k-points): 27 s on 16 vCPUs (AMD EPYC)."]}}